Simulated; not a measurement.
{"reaction": "BaCl2 → BaCl + Cl", "what": "Loss of Cl from barium dichloride as a radical, in the gas", "about": "Each species is calculated as one uncharged molecule in vacuum, in its lowest form found, whatever its form in a real solid, liquid or vapour. Molecules are chosen to fill series, and some have never been made.", "series": ["Loss of Cl from MCl2 as a radical, in the gas", "Loss of X from BaX2 as a radical, in the gas"], "method": {"program": "The DFT code, in Gaussian basis sets, with all electrons and scalar relativity (X2C).", "structures": "Shapes, conformers and spins were searched with the learned potential OrbMol-v2. The lowest few of each spin were then relaxed in PBE0-D3(BJ), which also gave the harmonic vibrations. That used x2c-TZVPPall on C and H, and the energies' basis on other atoms.", "energies": "Single points on those structures, each with a search for lower electronic states, in x2c-TZVPPall (quadruple zeta from K on) with added diffuse functions, and with no counterpoise correction. Open shells are unrestricted, and so is a singlet where that lowers it. Each species has the spin that is lowest in ωB97M-V, which is the main method. ωB97M(2) is a double hybrid.", "CCSD(T)": "On restricted Hartree–Fock orbitals, in x2c-TZVPPall, plus MP2's change on going to x2c-QZVPPall with added diffuse functions. Hf to Hg instead have cc-pwCVTZ-PP and cc-pwCVQZ-PP, with core potentials. The valence is correlated, with any shells just under it, and the rest is frozen. It isn't extrapolated to a complete basis.", "thermal_terms": "An ideal gas at 1 bar, of rigid rotors with PBE0-D3(BJ)'s unscaled harmonic vibrations. The entropy of modes under about 100 cm⁻¹ is damped by Grimme's formula. Only one conformer counts, so entropies and free energies of floppy molecules are rough. All the methods share these terms, and the spin–orbit shift.", "charges_and_bond_orders": "Intrinsic charges and spin populations come from the DFT code's own form of intrinsic atomic orbitals, and bond orders are Wiberg–Mayer indices in similar orbitals.", "spin_orbit_coupling": "Its shift is that of self-consistent two-component PBE0, in a triple-zeta basis with spin–orbit core potentials on heavy atoms. A light degenerate radical has its first-order lowering instead, and a free F, Cl or Br atom has its hydride's shift plus that lowering (an atom's from the DFT code's built-in PBE atom)."}, "check_against_measurements": "This reaction counts as unchecked, as the check had too few cases like it. On 36 measured main-group bond enthalpies (nearly all to H, halogens or alkyls, and none of them to Ga or In), ωB97M-V is off by a mean of 10 kJ/mol (3.1%), and passes the marks that were set beforehand.", "check_of_the_search": "Of 139 random reactions that were searched again, with 2.5 times the effort and other random starts, 0 of 263 species and 2 of 32 saddles came out over 4 kJ/mol lower. The largest fall in a barrier was 41 kJ/mol (13%). The reaction enthalpies moved by a mean of 0.1 kJ/mol (0.04%). That leaves out 1 whose repeat hadn't ended.", "products_less_reactants": {"enthalpy_at_298_K_kJ_per_mol": {"ωB97M-V": 496.0, "PBE0-D3(BJ)": 480.3, "r²SCAN-D4": 491.7, "ωB97M(2)": 475.1, "CCSD(T)": 473.4}, "agreement": "The 5 values agree on its sign. They span 23 kJ/mol, or 5% of ωB97M-V's.", "its_parts_kJ_per_mol": {"ωB97M-V electronic energy": 499.8, "spin–orbit shift": -3.5, "PBE0-D3(BJ) zero-point energy": -1.8, "heating to 298 K": 1.6}, "PBE0-D3(BJ)_entropy_at_298_K_J_per_mol_K": 108, "ωB97M-V_Gibbs_energy_at_1_bar_kJ_per_mol": {"298 K": 464, "500 K": 441, "700 K": 417}, "D3(BJ)_dispersion's_part_of_PBE0's_value_kJ_per_mol": 1.1}, "the_broken_bond_in_PBE0-D3(BJ)": {"ligand": "Cl", "distances_Å": {"Ba–Cl": 2.717}, "bond_order": 0.34, "relaxed_force_constant_N_per_m": 116, "ligand's_intrinsic_charge_e": -0.94, "ligand's_Bader_charge_e": -0.8, "electronic_energy_to_part_the_unrelaxed_fragments_kJ_per_mol": 482, "their_relaxation_afterwards_kJ_per_mol": {"the rest": -1, "the ligand": 0}}, "ceilings_on_the_rate": {"method": "A rough ceiling, as no path was searched: the equilibrium constant, times the rate at which the two products would rejoin if every collision of hard spheres 5 Å across did so, and at most kT/h. A barrier to rejoining, a change of spin or the need to line up makes the real rate lower, perhaps by powers of ten. It's the forward rate alone, in the high-pressure limit, so a small molecule at a reactor's pressure can be far slower, and a surface far faster. The rates aren't checked against measurements, and an error of 10 kJ/mol changes one 8-fold at 300 °C. The methods share their entropies, whose error can be tenfold too, and isn't in the spread.", "200 °C": {"log10_of_the_rate_per_s": {"ωB97M-V": -39.1, "PBE0-D3(BJ)": -37.4, "r²SCAN-D4": -38.7, "ωB97M(2)": -36.8, "CCSD(T)": -36.6}, "spread_across_methods_in_powers_of_ten": 2.5, "in_ωB97M-V": {"set_by": "the products' parting", "ΔH_kJ_per_mol": 496, "log10_of_the_prefactor_of_exp(−ΔH/RT)_per_s": 15.7}}, "300 °C": {"log10_of_the_rate_per_s": {"ωB97M-V": -29.6, "PBE0-D3(BJ)": -28.1, "r²SCAN-D4": -29.2, "ωB97M(2)": -27.7, "CCSD(T)": -27.5}, "spread_across_methods_in_powers_of_ten": 2.1, "in_ωB97M-V": {"set_by": "the products' parting", "ΔH_kJ_per_mol": 497, "log10_of_the_prefactor_of_exp(−ΔH/RT)_per_s": 15.7}}, "400 °C": {"log10_of_the_rate_per_s": {"ωB97M-V": -22.9, "PBE0-D3(BJ)": -21.6, "r²SCAN-D4": -22.5, "ωB97M(2)": -21.2, "CCSD(T)": -21.1}, "spread_across_methods_in_powers_of_ten": 1.8, "in_ωB97M-V": {"set_by": "the products' parting", "ΔH_kJ_per_mol": 497, "log10_of_the_prefactor_of_exp(−ΔH/RT)_per_s": 15.7}}}, "species": [{"species": "BaCl2", "name": "barium dichloride", "formula": "BaCl2", "spin": "singlet", "starts_relaxed": {"by the learned potential": 8, "by DFT, until clearly higher": 3}, "in_PBE0-D3(BJ)": {"bonds_to_the_centre": [{"ligand": "Cl", "count": 2, "distances_Å": {"Ba–Cl": 2.717}, "bond_order": 0.34, "relaxed_force_constant_N_per_m": 116, "ligand's_intrinsic_charge_e": -0.94}], "angles_degrees": {"Cl–Ba–Cl": [128]}, "centre's_charge_e": {"intrinsic": 1.88, "Bader": 1.6}, "dipole_moment_D": 6.98, "highest_filled_level_eV": -7.61, "orbital_gap_eV": 5.78, "zero_point_energy_kJ_per_mol": 3.5, "entropy_at_298_K_J_per_mol_K": 315, "strongest_harmonic_infrared_bands_[cm⁻¹,km/mol]": [[272, 167]], "atoms_Å": "Ba 0.000 0.000 0.000; Cl 2.397 1.266 -0.179; Cl -2.344 0.679 -1.195"}}, {"species": "BaCl", "name": "barium monochloride", "formula": "BaCl", "spin": "doublet", "⟨S²⟩_in_ωB97M-V": 0.75, "starts_relaxed": {"by the learned potential": 8, "by DFT, until clearly higher": 1}, "in_PBE0-D3(BJ)": {"bonds_to_the_centre": [{"ligand": "Cl", "count": 1, "distances_Å": {"Ba–Cl": 2.672}, "bond_order": 0.35, "relaxed_force_constant_N_per_m": 130, "ligand's_intrinsic_charge_e": -0.97}], "centre's_charge_e": {"intrinsic": 0.97, "Bader": 0.8}, "centre's_intrinsic_spin_population": 0.97, "dipole_moment_D": 4.68, "highest_filled_level_eV": -3.64, "orbital_gap_eV": 1.86, "zero_point_energy_kJ_per_mol": 1.7, "entropy_at_298_K_J_per_mol_K": 259, "strongest_harmonic_infrared_bands_[cm⁻¹,km/mol]": [[280, 45]], "atoms_Å": "Ba 0.000 0.000 0.000; Cl -2.202 0.713 1.335"}}, {"species": "Cl", "name": "chlorine atom", "formula": "Cl", "smiles": "[Cl]", "spin": "doublet", "⟨S²⟩_in_ωB97M-V": 0.752}], "run_times": ["search over shapes, conformers and spins, with the learned potential OrbMol-v2, 2 runs (2 to 3 atoms): 12 to 18 s each on 4 vCPUs (AMD EPYC).", "PBE0-D3(BJ) relaxations and vibrations, in the DFT code, 3 runs (1 to 3 atoms): 5 to 109 s each on 4 vCPUs (AMD EPYC, Intel Xeon).", "single points in four functionals, with PBE0's charges and bond orders, in the DFT code, 3 runs (1 to 3 atoms): 7 to 97 s each on 4 vCPUs (AMD EPYC, Intel Xeon).", "PBE0 single points without and with spin–orbit coupling, in the DFT code, 3 runs (2 to 3 atoms): 3 to 29 s each on 4 vCPUs (AMD EPYC).", "CCSD(T) in a triple-zeta basis, and MP2 in a quadruple-zeta one, in the DFT code, 2 runs (2 to 3 atoms): 11 to 23 s each on 8 vCPUs (AMD EPYC).", "CCSD(T) in a triple-zeta basis, and MP2 in a quadruple-zeta one, in the DFT code (1 atoms): 4 s on 4 vCPUs (AMD EPYC).", "PBE0-D3(BJ) single points of the two unrelaxed fragments, in the DFT code (2 atoms): 14 s on 4 vCPUs (AMD EPYC)."]}